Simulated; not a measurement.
{"formula": "Y2Si2O7", "space_group": "P2_1/m", "property": "point defect", "of": {"defect": "P on Si's site", "site": ["Si", "2e", 0.7131, 0.25, 0.1326]}, "method": {"name": "HSE06 supercell at one k-point, with the atoms held where r²SCAN left them after a search in PBEsol, and corrected for its size", "program": "VASP 6.6.1, with our DFT code for the band gap and the permittivities, and pydefect 0.10.1 for the correction", "known_error": "Twenty donors' levels were 0.13 eV from measured ones on average, but the eight deeper than 0.1 eV were 0.3 off and the worst 1.2."}, "notes": ["Only the nearest neighbours are listed, so longer bonds may be left out.", "The remaining notes are on the crystal's structure and ground state.", "A real form can lie above another if it is made at high pressure or temperature. DFT can also misrank two forms, as r²SCAN puts rutile above anatase, and hcp Co above bcc.", "The gap in r²SCAN is typically 20 to 30% too narrow, by our tests."], "caution": "Some of these results are doubtful; see the notes after them.", "values": {"host_band_gap_eV": 7.07, "stable_charges": [1, -1], "transition_levels": [{"charges": "+1/-1", "above_valence_band_eV": 4.84, "below_conduction_band_eV": 2.23}]}, "structure": {"cell": {"a": 5.039, "b": 8.074, "c": 7.342, "beta": 108.82}, "sites": [["Y", "4f", 0.2296, 0.0079, 0.2521], ["Si", "2e", 0.1532, 0.25, 0.5732], ["Si", "2e", 0.7131, 0.25, 0.1326], ["O", "2e", 0.4279, 0.25, 0.1856], ["O", "2e", 0.9288, 0.25, 0.6872], ["O", "2e", 0.9897, 0.25, 0.3354], ["O", "4f", 0.2173, 0.5847, 0.9663], ["O", "4f", 0.3305, 0.0805, 0.5934]], "relaxed_in": "r²SCAN", "starting_structure": "a calculated one from the Materials Project"}, "ground_state": {"method": "r²SCAN", "program": "our DFT code", "energy_above_hull_meV_per_atom": 6, "magnetic_order": "none"}, "notes_on_the_results": {"notes": ["Charges from +1 to −1 were calculated, in a supercell of 66 atoms whose images lie 9.5 Å apart. There, at one mean-value k-point, away from Γ, VASP relaxed 13 defect structures with PBEsol, and then, with r²SCAN, the best at each charge that the defect held. A relaxation stops, often at its first step in the second functional, once it is predicted to gain under 4 meV more in the first or 8 meV in the second, and that gain is counted. One that runs out of steps may have up to 50 meV left. The size correction (after Kumagai and Oba) uses a static permittivity of 8.8 to 10.1 by axis. Of two sites it is on the one that is lowest at a charge of +1, by 0.07 eV in PBEsol. Its other charges were started only there, and on another site its levels may differ.", "VASP then ran HSE06 on three of the defect's structures and on the perfect cell, with the atoms held. Those are the states that were stable in r²SCAN or might become so, and the hybrid hasn't tested any other charge. The valence-band top is the perfect cell's highest level, moved by r²SCAN's step from its k-point to the true top, and the gap of 7.1 eV is HSE06's by our DFT code.", "As the Fermi level rises through the gap, the defect's charge goes from +1 to −1. (+1/−1) lies 4.84 eV above the valence-band top and 2.23 eV below the conduction-band bottom. It takes more than one electron at once (negative U), and there the charge 0 lies 1.04 eV higher.", "Counting from the valence-band top, the study from r²SCAN's energies, in the same gap, has (+1/−1) at 4.76 eV.", "At a charge of +1, it has 4 O at 1.52 to 1.60 Å, where Si had 4 O at 1.61 to 1.68 Å. At a charge of −1, it has 3 O at 1.60 Å, where Si had 4 O at 1.61 to 1.68 Å (of which 1 O is now 2.91 Å away), and lies 1.1 Å off the site.", "HSE06 often makes so wide a gap too narrow, by a few tenths of an eV or, in the widest, by over 2 eV, so levels may lie further from one edge or both than is given, and one just inside the true gap may be missed.", "The remaining notes are on the crystal's structure and ground state.", "The crystal lies 6 meV per atom above another structure of this formula, a measured one (COD 2013549) in space group C2/m."]}, "run_times": {"this_property": ["Our DFT code, r²SCAN single point (22 atoms, 36 k-points): 6 s on 4 vCPUs (AMD EPYC 9R45).", "Our DFT code, HSE06 single point with band energies (22 atoms, 24 k-points, bands at 1 k-point): 43 s on 16 vCPUs (AMD EPYC).", "Our DFT code, r²SCAN single point with band energies (22 atoms, 72 k-points, bands at 4 k-points): 31 s on 4 vCPUs (Intel Xeon Platinum 8259CL).", "Our DFT code, r²SCAN DFPT Γ-point phonons, permittivity and Born charges with their ground state (22 atoms, 36 k-points, further k-points of its own for the field's response): 3.3 min on 4 vCPUs (Intel Xeon Platinum 8259CL).", "pydefect, finite-size charge corrections, 14 runs: 2 to 3 s each on 4 vCPUs (AMD EPYC), summing to 37 s.", "Its runs, timed or not, include those on the perfect crystal, and the semilocal search for the defect's structures."]}}